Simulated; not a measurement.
{"formula": "Cs2AgP", "space_group": "Cmcm", "property": "spin–orbit splittings at the band edges", "method": {"name": "r²SCAN with spin–orbit coupling", "program": "dft", "known_error": "In our tests on 11 semiconductors with no atom heavier than tellurium, r²SCAN's split-off energies were typically 5% under the measured ones (in Carrier and Wei, arXiv:cond-mat/0403409), while its gaps are usually too narrow, and its spin splittings have had only one test against measurement (Sakano et al., arXiv:1205.3005)."}, "notes": ["The bands, and so the gap, were made self-consistent with spin–orbit coupling, with no atom moved.", "The crystal has an inversion, which with time reversal keeps every level twofold, so no band's spins are split.", "Coordinates of k are in the reciprocal axes of the conventional cell.", "The remaining notes are on the crystal's structure and ground state.", "The gap in r²SCAN+rVV10 is typically 20 to 30% too narrow, by our tests."], "values": {"r²SCAN_gap_without_the_coupling_eV": 1.17, "r²SCAN_gap_with_the_coupling_eV": 1.16, "valence_top_at": "Γ", "conduction_bottom_at": "zone-boundary point k = (0.5, 0.5, 0)", "valence_spin_splitting_meV": 0, "valence_spin_splitting_coefficient_α_eV_Å": 0, "conduction_spin_splitting_meV": 0, "conduction_spin_splitting_coefficient_α_eV_Å": 0}, "structure": {"cell": {"a": 10.896, "b": 7.937, "c": 6.251}, "sites": [["Cs", "8g", 0.1709, 0.3566, 0.25], ["Ag", "4a", 0, 0, 0], ["P", "4c", 0, 0.7638, 0.25]], "relaxed_in": "r²SCAN+rVV10", "starting_structure": "a calculated one, made by putting other elements into a structure from the Materials Project or the Crystallography Open Database and relaxing it with the learned potential PET-OMat"}, "ground_state": {"method": "r²SCAN+rVV10", "program": "dft", "energy_above_hull_meV_per_atom": 0, "magnetic_order": "none"}, "notes_on_the_results": {"notes": ["Without the coupling, neither edge is a threefold level that lies clear of the other bands, so no split-off energy is given."]}, "run_times": {"this_property": ["r²SCAN single point, 2 runs (8 atoms): 11 s (36 k-points) and 18 s (144 k-points) on 4 vCPUs (Intel Xeon).", "r²SCAN single point with band energies, 2 runs (8 atoms, 36 k-points): 11 s (bands at 53 k-points) and 14 s (bands at 19 k-points) on 4 vCPUs.", "r²SCAN+SOC single point with band energies (8 atoms, 36 k-points, with a search for the band edges over many further k-points): 5 s on 16 vCPUs (AMD EPYC).", "Together these used 4.9 vCPU-minutes."]}}